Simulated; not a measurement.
{"formula": "CaPdBN", "space_group": "P4/nmm", "property": "vacancy", "of": {"defect": "B vacancy", "charge": 0}, "method": {"name": "r²SCAN supercell, relaxed in a fixed cell", "program": "dft", "known_error": "In 25 pure metals the vacancy's energy was 0.3 eV from the measured one on average and up to 1.1 eV off; no alloy or metallic compound was checked, and of magnetic compounds only two oxides, whose O vacancies were 0.3 and 0.9 eV too high."}, "notes": ["It is in a supercell of 64 atoms that repeats every 10.6 Å.", "In the compound the chemical potential of B is at most its element's, and wherever it is lower, the vacancy costs less by as much."], "caution": "Some of these results are doubtful; see the notes after them.", "structure": {"origin_choice": 2, "cell": {"a": 3.76, "c": 7.617}, "sites": [["Ca", "2c", 0.25, 0.25, 0.3414], ["Pd", "2a", 0.75, 0.25, 0], ["B", "2c", 0.25, 0.25, 0.8323], ["N", "2c", 0.25, 0.25, 0.6538]], "relaxed_in": "r²SCAN", "starting_structure": "a calculated one from the Materials Cloud three-dimensional crystals database, as copied in the data set Massive Atomic Diversity"}, "values": {"formation_energy_with_its_atom_put_in_its_element_eV": 2.86, "the_same_with_no_atom_moved_eV": 3.5, "element_as": "α-rhombohedral B (space group R-3m)", "change_of_net_moment_muB": 0.0}, "ground_state": {"method": "r²SCAN", "program": "dft", "energy_above_hull_meV_per_atom": 11, "magnetic_order": "none"}, "notes_on_the_results": {"notes": ["The energy with no atom moved is rough, since it adds the gain by relaxing as found on the relaxation's coarser k-points.", "Relaxing moves the nearest atom, N, by 0.13 Å outwards.", "The defect shifts the Fermi level of so small a cell, so the energy can lie 0.5 eV above a lone defect's.", "The final run's finer k-points raised the vacancy's energy by 0.11 eV, which is included. A learned potential (PET-OMat) gave DFT its first guess, and found no other low minimum by pushing the atoms around this vacancy.", "The remaining notes are on the crystal's structure and ground state.", "The ground state's bands, in r²SCAN, touch or overlap only slightly, and that functional can close a real gap."]}, "run_times": {"this_property": ["The learned potential PET-OMat, relaxations of a supercell with a vacancy (63 atoms, 1 defect position): 54 s on 16 vCPUs (AMD EPYC).", "r²SCAN relaxation in a fixed cell, 2 runs (16 k-points, 5 steps): 19 s (63 atoms) and 31 s (64 atoms) on 16 vCPUs (AMD EPYC).", "r²SCAN single point, 3 runs (63 atoms): from 25 s (16 k-points, spin-polarised) to 74 s (200 k-points) on 16 vCPUs (AMD EPYC), summing to 2.2 min.", "r²SCAN single point, 3 runs: from 6 s (8 atoms, 128 k-points) to 47 s (63 atoms, 16 k-points) on 4 vCPUs (AMD EPYC), summing to 68 s.", "Together these used 68 vCPU-minutes.", "Its runs, timed or not, include those on the perfect crystal, but not any shared ones behind its element's energy."]}}